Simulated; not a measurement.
{"formula": "Pd7SbTe2", "space_group": "I4/mmm", "property": "plasma frequency and Fermi velocity", "method": {"name": "r²SCAN", "program": "The DFT code and BoltzTraP2 26.3.1", "known_error": "In our tests on 28 metals, its plasma frequencies missed the measured ones by 13% in the median and were mostly too high, most of all in the magnets Fe and FeSn, at 1.7 and 2.6 times the measured."}, "notes": ["BoltzTraP2 interpolated the bands from 712 irreducible k-points. The sums over the Fermi surface are at 300 K, without spin–orbit coupling. The plasma frequency is Drude's, unscreened. All electrons are taken to have one mean free path λ, which isn't calculated. Correlations that make electrons heavier are left out."], "structure": {"cell": {"a": 4.273, "c": 20.304}, "sites": [["Pd", "2a", 0, 0, 0], ["Pd", "4d", 0, 0.5, 0.25], ["Pd", "8g", 0, 0.5, 0.0881], ["Sb", "2b", 0, 0, 0.5], ["Te", "4e", 0, 0, 0.1687]], "relaxed_in": "r²SCAN", "starting_structure": "a calculated one from the Alexandria database"}, "values": {"plasma_frequency_eV": 4.75, "rms_fermi_velocity_1e5_m_per_s": 5.74, "resistivity_times_mean_free_path_1e-16_ohm_m2": 12.9, "lowest_plasma_frequency_eV": 3.45, "highest_plasma_frequency_eV": 5.27, "resistivity_times_mean_free_path_along_best_axis_1e-16_ohm_m2": 10.5, "resistivity_times_mean_free_path_along_worst_axis_1e-16_ohm_m2": 24.2}, "ground_state": {"method": "r²SCAN", "program": "dft", "energy_above_hull_meV_per_atom": 75, "magnetic_order": "none"}, "notes_on_the_results": {"notes": ["The plasma frequency is 5.27 eV in the ab plane and 3.45 along c, with a root mean square of 4.75. On their own k-mesh, these sums have 0.49 states per eV and atom at the Fermi level.", "The resistivity times λ is 10.5 × 10⁻¹⁶ Ω m² in the ab plane and 24.2 along c, with a harmonic mean of 12.9."]}, "run_times": {"this_property": ["r²SCAN single point with band energies (10 atoms, 243 k-points, bands at 60 k-points): 20 s on 4 vCPUs (AMD EPYC).", "r²SCAN single point with band energies, 6 runs (10 atoms, 243 k-points): from 10 s (bands at 108 k-points) to 28 s (bands at 320 k-points) on 16 vCPUs, summing to 1.9 min.", "BoltzTraP2, band interpolation and Boltzmann transport, 4 runs (10 atoms): from 4 s (6 bands, 60 irreducible k-points) to 7 s (7 bands, 712 irreducible k-points) on 4 vCPUs (AMD EPYC), summing to 22 s.", "Together these used 33 vCPU-minutes."]}}